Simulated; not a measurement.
{"fragment": "CH3C(CH2)CH3", "formula": "C4H8", "face": "Mo(321)", "about": "Part of a network of reactions for the thermal atomic layer deposition of Mo on itself. The slab was cut from the crystal at rev-vdW-DF2's lattice (a = 3.149 Å), and is 8.2 Å thick, with its lowest 45% of atoms held. It has narrow (110) terraces, between close-packed steps. In rev-vdW-DF2's tests of this slab with Cl, CO and an adatom, a finer k-mesh than the energies' moved an energy of adsorption by up to 0.02 eV (0.9%), a wider cell (where the site was the same) by 0.010 eV (0.5%), and more held layers by 0.007 eV (0.4%), where the percentages are of those energies' mean size.", "method": "Plane-wave PAW DFT. rev-vdW-DF2 made the structures and vibrations, from starts that learned potentials proposed, and r²SCAN+rVV10, optB88-vdW and RPBE are single points on those structures. optB88-vdW is close kin to rev-vdW-DF2, so their agreement shows little, and RPBE has no dispersion, so it binds large fragments too weakly. A star marks what is adsorbed. Each fragment is alone in its cell on a clean face, where a film that grows is crowded and rough. Energies are electronic, with no zero-point energy unless they say so. The slab is Mo66, with its lowest 30 atoms held, in a cell of 1.11 nm² by 25 Å, with a dipole correction. Its k-mesh is 2×2 shifted for structures and 3×3 for energies, which are extrapolated from a Gaussian smearing of 0.2 eV. Each energy had a search for lower electronic states. rev-vdW-DF2's also tested for a magnet, and the other methods have spin only where it found one. Free molecules and solids were relaxed in rev-vdW-DF2 too, in cells and meshes of their own, and each method has one cutoff for them and the slab. Atoms count as bonded within 1.22 times the sum of their covalent radii plus 0.1 Å, and hollows of different stacking aren't told apart. Wavenumbers are with the slab held still, so by the reduced mass the stretch of a bond to one of its atoms is too low, by up to about half where that atom is much the lighter.", "search": "The learned potential PET-MAD relaxed 112 starts, which were made by docking it at random sites. It then tried 64 changes to the lowest. Another learned potential relaxed 144 more starts. DFT relaxed 5 of the proposed structures.", "known_errors": ["Against 9 binding energies of H, O and small molecules on Ru, Rh and Ir, derived from measurements, the mean absolute error was 0.33 eV (29% of the mean size) in rev-vdW-DF2, 0.49 (43%) in r²SCAN+rVV10, 0.33 (29%) in optB88-vdW and 0.29 (25%) in RPBE. In rev-vdW-DF2, all of them were too strong. RPBE's error is mostly that of NH₃ and two alkanes, which it binds too weakly or not at all. In rev-vdW-DF2, 7 differences between them of over 0.2 eV (0.61 on average) were 25% off, and 100% had the right sign. So rev-vdW-DF2 missed our pass mark (0.2 eV and 25%, with differences under 50% off and 85% right in sign). Trends between faces are barely tested. No measured case had a halogen, a precursor or a large ligand, or was on Mo or a compound.", "A random 75 early fragments were searched again, about three times as hard and from another seed. In rev-vdW-DF2 that found a state over 0.1 eV lower (3% of a mean formation energy) in 6 of them, by at most 0.8 eV. The larger ones among them had had about 50 to 65 starts on PET-MAD, where later ones have 112."], "adsorption_energy_eV": {"reaction": "CH3C(CH2)CH3(g) → CH3C(CH2)CH3*", "rev-vdW-DF2": -1.68, "r²SCAN+rVV10": -1.95, "optB88-vdW": -1.67, "RPBE": -0.79, "range": "1.16 eV, 76% of their mean size (0.28 eV without RPBE)", "signs": "agree"}, "formation_energy_eV": {"reaction": "4 CH4(g) → CH3C(CH2)CH3* + 4 H2(g)", "rev-vdW-DF2": 1.61, "r²SCAN+rVV10": 1.75, "optB88-vdW": 1.6, "RPBE": 2.88, "range": "1.28 eV, 65% of their mean size (0.15 eV without RPBE)", "signs": "agree"}, "desorption": {"about": "Whole, by detailed balance with an ideal gas, assuming that every collision sticks with no barrier, on 15 sites a nm². It may react sooner. The adsorbate's atoms vibrate harmonically on a rigid slab, with imaginary modes and those under 50 cm⁻¹ raised to that, which understates the entropy of what is loosely bound.", "°C": [200, 300, 400], "rev-vdW-DF2_zero_point_change_on_adsorbing_eV": -0.03, "free_energy_of_adsorption_at_10_Pa_eV": {"rev-vdW-DF2": [-0.44, -0.19, 0.07], "r²SCAN+rVV10": [-0.71, -0.46, -0.2], "optB88-vdW": [-0.43, -0.18, 0.08], "RPBE": [0.45, 0.7, 0.96]}, "log10_rate_constant_per_s": {"rev-vdW-DF2": [-0.7, 2.4, 4.5], "r²SCAN+rVV10": [-3.6, 0.0, 2.4], "optB88-vdW": [-0.6, 2.4, 4.5], "RPBE": [8.8, 10.2, 11.1], "range": [12.4, 10.2, 8.7], "range_without_RPBE": [3.0, 2.4, 2.1]}}, "in_rev-vdW-DF2": {"bonded": "C to 2 Mo; C to 1 Mo", "bonds_to_the_slab_Å": {"C1–Mo(s)": [2.3, 2.32], "C4–Mo(s)": [2.2]}, "own_bonds_Å": {"C1–C4": 1.49, "C4–C5": 1.52, "C4–C9": 1.52}, "bader_charge_e": -0.57, "bader_charges_e": {"C1": -0.42, "C4": -0.19, "C5": 0.03, "C9": 0.02}, "work_function_eV": {"clean": 4.45, "with_it": 4.15}, "d_band_centre_of_the_bonded_atoms_when_clean_eV": -0.15, "largest_move_of_a_slab_atom_Å": 0.09, "wavenumbers_cm-1": "48 88 93 144 195 246 251 344 381 388 463 619 737 885 926 948 974 989 1049 1202 1209 1344 1345 1363 1411 1419 1430 1433 2848 2871 2872 2933 2943 2955 2987 2992", "poses_and_their_eV_above_it_on_the_structures_mesh": [["C to 2 Mo; C to 1 Mo", 0.0], ["C to 2 Mo; C to 1 Mo", 0.05], ["C to 3 Mo; H to 1 Mo (×3); C to 2 Mo; C to 1 Mo (×2)", 0.26], ["C to 3 Mo; H to 1 Mo (×2); C to 1 Mo", 0.29]], "structure_Å": "C1 0.00 0.00 1.94; H2 0.34 1.03 2.15; H3 -1.01 -0.20 2.35; C4 0.99 -1.06 2.27; C5 0.44 -2.27 3.00; H6 -0.51 -2.63 2.55; H7 1.15 -3.11 2.99; H8 0.23 -2.02 4.06; C9 2.32 -0.57 2.83; H10 2.72 0.28 2.26; H11 2.19 -0.25 3.88; H12 3.08 -1.37 2.82; Mo(s) -1.15 0.77 0.08; Mo(s) 0.81 -1.10 0.09"}, "run_times": ["a search for a fragment's poses with the learned potential PET-MAD (78 atoms): 341 s on 16 vCPUs (AMD EPYC).", "relaxations with a learned potential, and not DFT (78 atoms): 29 s on one shared H100.", "rev-vdW-DF2 relaxation of a slab, 6 runs (66 to 78 atoms): 29 to 330 s each on 16 vCPUs (AMD EPYC, Intel Xeon).", "rev-vdW-DF2 single point on a slab, with a search for lower electronic states, 3 runs (66 to 78 atoms): 16 to 320 s each on 16 vCPUs (AMD EPYC).", "r²SCAN+rVV10 single point on a slab, with a search for lower electronic states, 2 runs (66 to 78 atoms): 117 to 145 s each on 16 vCPUs (AMD EPYC).", "optB88-vdW single point on a slab, with a search for lower electronic states, 2 runs (66 to 78 atoms): 36 to 56 s each on 16 vCPUs (AMD EPYC).", "RPBE single point on a slab, with a search for lower electronic states, 2 runs (66 to 78 atoms): 34 to 109 s each on 16 vCPUs (AMD EPYC, Intel Xeon).", "rev-vdW-DF2 force constants of an adsorbate by finite differences in the DFT code, 2 runs (78 atoms): 525 to 1,042 s each on 16 vCPUs (AMD EPYC, Intel Xeon)."]}